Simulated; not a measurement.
{"material": "ScAu on CdZnTe₂(110)", "family": "metallic compounds on III–V and II–VI semiconductors", "design": {"semiconductor": "CdZnTe2", "face": "(110)", "contact": "ScAu"}, "name": "ScAu on CdZnTe₂(110)", "semiconductor": "CdZnTe2", "semiconductor_face": "(110)", "contact": "ScAu", "contact_structure": "relaxed from COD 1510291", "contact_space_group": "Pm-3m", "spin": "none, so any magnetic order is left out", "terminating_element": null, "segregated_element": null, "method": "Periodic cells of alternating semiconductor and contact, each with two interfaces and its own orientation of the contact, which takes the strain. The learned potential PET-MAD chose each cell's endings and arrangement. Our DFT code then relaxed all but the semiconductor's middle in r²SCAN (PAW, 480 eV). A barrier joins r²SCAN's Fermi level to the bulk's HSE06 band edges through the electrostatic potential in that middle, with spin–orbit coupling in the valence edge. It and the interface energy are means of the cell's two interfaces. The interface energy is against the bulk semiconductor and the strained contact, whose strain energy is the learned potential's, at the chemical potentials given, which are in the middle of any range that is left free, and against the pure element for any added atoms. That with no reservoir has each cell at the potentials that favour it least, of those that the two crystals allow with the difference between the two mixed elements held as given. A relaxation has settled once its forces are under 0.12 eV/Å and the next step promises under 0.03 eV, or once they are under 0.35 eV/Å and two steps have gained under 0.03 eV.", "check_against_measurements": {"summary": "This method failed its comparison with measurements on such contacts. Against 47 published barriers of cleanly laid contacts on III–V crystals, nearly all pure metals and two on an antimony-covered face, it was 0.30 eV off (root mean square), and 0.19 eV too low on average. The difference between two contacts on one crystal was 0.22 eV off, which is worse than the 0.17 eV of predicting none, though the difference between two semiconductors under one metal did beat that. These compounds, the ordered alloys and interface energies are unchecked. So these values are this method's, and aren't known to be a real contact's.", "properties": {}}, "notes": ["every interface is clean and at 0 K; the search lets the outer 3 to 4 Å of each crystal mix, which for a reactive metal can take up most or all of the contact, as that may be only 11 Å thick", "the search is short and can miss the lowest arrangement, and the barriers have no image lowering or band bending", "the k-mesh is shifted to leave out the zone's centre, so states at a band's very edge aren't sampled; a negative barrier means that the Fermi level lies in the band, and its size is rough", "VASP supplied the band edges' small steps from the k-mesh to the true extrema, and the spin–orbit shift", "the two mixed elements' chemical potentials differ as the energies of formation of CdTe and ZnTe do, or as nearly as the contact allows", "CdZnTe₂ is an ordered crystal, which stands for the alloy with equal parts", "a parent compound's calculated gap is 0.2 to 0.4 eV too narrow, so this crystal's is probably narrower than the real alloy's", "the comparison with measurements above has no II–VI crystal; in a separate one, electron barriers on ZnS, ZnTe and CdTe were nearly 0.4 eV too low"], "caution": "Some of these results are doubtful; see the notes after them.", "electron_barrier_eV": 0.44, "hole_barrier_eV": 1.04, "hse06_band_gap_eV": 1.48, "interface_energy_J_per_m2": -0.23, "interface_energy_with_no_reservoir_J_per_m2": 0.37, "values_are": "means over the cells", "cells_without_a_result": 0, "barrier_standard_error_eV": 0.11, "barrier_standard_error_is": "from the difference between a cell's two interfaces", "chemical_potentials_against_the_elements_eV": {"Cd": -0.56, "Zn": -0.56, "Te": -0.56, "Sc": -0.88, "Au": -0.88}, "cells": [{"contact_face": "(100)", "contact_strains_percent": [-1.0, -5.8], "area_angstrom2": 85.5, "formula": "Au32Cd18Sc40Te41Zn18", "electron_barrier_eV": 0.39, "hole_barrier_eV": 1.09, "interface_energy_J_per_m2": 0.04, "rough_electron_barriers_at_the_semiconductors_upper_and_lower_faces_from_the_field_in_its_middle_eV": [0.45, 0.32], "k_mesh": [4, 2, 1], "largest_force_eV_per_angstrom": 0.073, "relaxation_settled": true, "thickest_mixed_layer_angstrom": 3.0, "contact_atoms": 72, "contact_atoms_over_3.6_angstrom_from_the_semiconductors": 49, "structure_from_the_learned_potential": {"lattice_angstrom": [[0.0, 6.376, 0.0], [-13.403, 0.0, 0.0], [-1.925, 0.416, 45.147]], "species": ["Au", "Au", "Au", "Au", "Au", "Au", "Au", "Sc", "Zn", "Sc", "Au", "Sc", "Sc", "Sc", "Te", "Te", "Te", "Sc", "Te", "Sc", "Te", "Te", "Cd", "Te", "Cd", "Te", "Cd", "Zn", "Te", "Zn", "Te", "Zn", "Te", "Te", "Cd", "Te", "Cd", "Te", "Cd", "Zn", "Te", "Zn", "Te", "Zn", "Te", "Te", "Cd", "Te", "Cd", "Te", "Cd", "Zn", "Te", "Zn", "Te", "Zn", "Te", "Te", "Cd", "Te", "Cd", "Te", "Cd", "Zn", "Te", "Zn", "Te", "Zn", "Te", "Te", "Cd", "Te", "Cd", "Te", "Cd", "Zn", "Zn", "Te", "Te", "Zn", "Te", "Cd", "Cd", "Te", "Cd", "Sc", "Te", "Zn", "Te", "Te", "Zn", "Te", "Te", "Sc", "Sc", "Sc", "Sc", "Sc", "Sc", "Sc", "Sc", "Au", "Au", "Au", "Au", "Au", "Au", "Au", "Au", "Sc", "Sc", "Sc", "Sc", "Sc", "Sc", "Sc", "Sc", "Au", "Au", "Au", "Au", "Au", "Au", "Au", "Au", "Sc", "Sc", "Sc", "Sc", "Sc", "Sc", "Sc", "Sc", "Au", "Au", "Au", "Au", "Au", "Au", "Au", "Au", "Sc", "Sc", "Sc", "Sc", "Sc", "Sc", "Sc", "Sc"], "cartesian_positions_angstrom": [[-12.186, 1.074, -16.797], [-9.122, 4.238, -16.752], [-8.905, 1.155, -16.757], [-5.697, 1.146, -16.264], [-12.119, 4.257, -16.612], [-5.366, 4.123, -16.21], [-1.866, 1.254, -16.477], [-1.554, 4.529, -15.902], [-7.369, 5.675, -15.413], [-10.42, 6.1, -14.82], [-3.58, 5.783, -14.698], [-3.708, 2.222, -14.512], [0.05, 1.84, -14.392], [-8.218, 2.795, -14.488], [-12.988, 5.091, -13.82], [-8.388, 5.323, -12.998], [-10.757, 2.061, -13.042], [-5.583, 5.198, -13.041], [-6.026, 2.162, -12.644], [-2.038, 5.472, -12.354], [-1.877, 2.005, -12.252], [-4.345, 5.158, -10.291], [-11.176, 3.148, -10.291], [-13.41, 5.036, -10.099], [-6.664, 3.244, -10.011], [-8.961, 4.821, -9.816], [-2.172, 3.316, -9.695], [-9.007, 0.013, -7.753], [-11.207, 1.525, -7.926], [-4.502, 0.024, -7.8], [-6.701, 1.456, -7.859], [-13.344, -0.024, -7.798], [-2.237, 1.403, -7.758], [-8.936, 4.912, -5.585], [-11.169, 3.188, -5.585], [-4.468, 4.912, -5.585], [-6.702, 3.188, -5.585], [-13.403, 4.912, -5.585], [-2.234, 3.188, -5.585], [-8.936, 0.0, -3.351], [-11.169, 1.464, -3.351], [-4.468, 0.0, -3.351], [-6.702, 1.464, -3.351], [-13.403, 0.0, -3.351], [-2.234, 1.464, -3.351], [-8.936, 4.912, -1.117], [-11.169, 3.188, -1.117], [-4.468, 4.912, -1.117], [-6.702, 3.188, -1.117], [-13.403, 4.912, -1.117], [-2.234, 3.188, -1.117], [-8.936, 0.0, 1.117], [-11.169, 1.464, 1.117], [-4.468, 0.0, 1.117], [-6.702, 1.464, 1.117], [-13.403, 0.0, 1.117], [-2.234, 1.464, 1.117], [-8.936, 4.912, 3.351], [-11.169, 3.188, 3.351], [-4.468, 4.912, 3.351], [-6.702, 3.188, 3.351], [-13.403, 4.912, 3.351], [-2.234, 3.188, 3.351], [-8.936, 0.0, 5.585], [-11.169, 1.464, 5.585], [-4.468, 0.0, 5.585], [-6.702, 1.464, 5.585], [-13.403, 0.0, 5.585], [-2.234, 1.464, 5.585], [-9.011, 4.835, 7.766], [-11.203, 2.991, 7.938], [-4.407, 4.979, 7.814], [-6.667, 3.303, 7.698], [-13.364, 4.88, 7.813], [-2.194, 3.144, 7.85], [-4.349, 0.296, 9.905], [-0.194, -0.045, 10.043], [-6.866, 1.464, 10.055], [-11.227, 1.322, 10.28], [-9.116, 5.953, 10.201], [-2.17, 1.716, 10.296], [-7.459, 4.02, 11.386], [-1.066, 4.355, 11.713], [-4.621, 4.737, 11.728], [-10.297, 3.669, 11.762], [-6.504, 0.381, 12.713], [-8.982, 1.53, 13.627], [-3.74, 4.797, 14.258], [-4.413, 1.573, 14.339], [-0.566, 1.518, 14.414], [-0.966, 4.772, 14.435], [-11.2, 4.68, 14.398], [-7.206, 4.686, 14.59], [-9.188, 6.316, 16.044], [-9.205, 3.128, 16.084], [-2.491, 3.138, 16.198], [-2.479, 6.364, 16.243], [-12.534, 6.314, 16.433], [-12.556, 3.1, 16.436], [-5.69, 6.325, 16.469], [-5.701, 3.119, 16.494], [-10.681, 1.526, 17.888], [-7.61, 1.528, 17.801], [-0.917, 4.726, 17.93], [-3.972, 4.727, 18.194], [-10.666, 4.733, 18.169], [-7.605, 4.726, 18.121], [-3.948, 1.563, 18.238], [-0.881, 1.55, 18.23], [-5.829, 3.128, 19.776], [-2.365, 3.171, 19.97], [-12.473, 3.152, 19.756], [-9.07, 3.084, 19.857], [-5.823, 6.345, 19.763], [-2.371, 6.296, 19.952], [-12.486, 6.308, 19.761], [-9.067, 6.37, 19.855], [-7.359, 4.739, 21.628], [-4.225, 4.736, 21.518], [-0.602, 4.729, 21.711], [-10.767, 4.733, 21.493], [-7.319, 1.544, 21.719], [-4.188, 1.546, 21.493], [-0.629, 1.545, 21.665], [-10.862, 1.538, 21.436], [-5.701, 3.156, 23.461], [-2.5, 3.137, 23.339], [-12.304, 3.117, 23.349], [-9.056, 3.134, 23.376], [-5.712, 6.314, 23.462], [-2.489, 6.319, 23.305], [-12.306, 6.34, 23.356], [-9.076, 6.326, 23.37], [-7.386, 4.738, 25.169], [-4.271, 4.77, 25.466], [-0.704, 4.724, 24.828], [-10.658, 4.694, 25.211], [-7.38, 1.539, 25.212], [-4.185, 1.52, 25.26], [-0.75, 1.548, 24.927], [-10.602, 1.57, 25.242], [-5.732, 3.101, 27.162], [-2.389, 3.162, 26.804], [-12.536, 3.103, 26.75], [-8.969, 3.186, 27.082], [-5.774, 6.333, 27.306], [-2.335, 6.316, 26.717], [-12.488, 6.293, 26.728], [-9.042, 6.298, 26.949]]}, "structure_relaxed_in_r2scan": {"lattice_angstrom": [[0.0, 6.376, 0.0], [-13.403, 0.0, 0.0], [-1.928, 0.363, 45.158]], "species": ["Au", "Au", "Au", "Au", "Au", "Au", "Au", "Sc", "Zn", "Sc", "Au", "Sc", "Sc", "Sc", "Te", "Te", "Te", "Sc", "Te", "Sc", "Te", "Te", "Cd", "Te", "Cd", "Te", "Cd", "Zn", "Te", "Zn", "Te", "Zn", "Te", "Te", "Cd", "Te", "Cd", "Te", "Cd", "Zn", "Te", "Zn", "Te", "Zn", "Te", "Te", "Cd", "Te", "Cd", "Te", "Cd", "Zn", "Te", "Zn", "Te", "Zn", "Te", "Te", "Cd", "Te", "Cd", "Te", "Cd", "Zn", "Te", "Zn", "Te", "Zn", "Te", "Te", "Cd", "Te", "Cd", "Te", "Cd", "Zn", "Zn", "Te", "Te", "Zn", "Te", "Cd", "Cd", "Te", "Cd", "Sc", "Te", "Zn", "Te", "Te", "Zn", "Te", "Te", "Sc", "Sc", "Sc", "Sc", "Sc", "Sc", "Sc", "Sc", "Au", "Au", "Au", "Au", "Au", "Au", "Au", "Au", "Sc", "Sc", "Sc", "Sc", "Sc", "Sc", "Sc", "Sc", "Au", "Au", "Au", "Au", "Au", "Au", "Au", "Au", "Sc", "Sc", "Sc", "Sc", "Sc", "Sc", "Sc", "Sc", "Au", "Au", "Au", "Au", "Au", "Au", "Au", "Au", "Sc", "Sc", "Sc", "Sc", "Sc", "Sc", "Sc", "Sc"], "cartesian_positions_angstrom": [[-12.158, 1.12, -16.806], [-9.146, 4.286, -16.779], [-8.914, 1.193, -16.781], [-5.733, 1.19, -16.256], [-12.097, 4.3, -16.609], [-5.384, 4.238, -16.258], [-1.817, 1.312, -16.502], [-1.506, 4.548, -15.927], [-7.424, 5.73, -15.424], [-10.421, 6.138, -14.845], [-3.557, 5.765, -14.704], [-3.703, 2.18, -14.566], [0.07, 1.838, -14.409], [-8.294, 2.827, -14.529], [-12.973, 5.061, -13.822], [-8.373, 5.322, -13.01], [-10.768, 2.028, -12.996], [-5.58, 5.114, -13.1], [-6.051, 2.13, -12.709], [-2.035, 5.45, -12.385], [-1.886, 1.984, -12.292], [-4.353, 5.133, -10.288], [-11.173, 3.144, -10.287], [-13.406, 5.018, -10.088], [-6.657, 3.23, -10.078], [-8.96, 4.784, -9.77], [-2.183, 3.31, -9.726], [-9.006, 0.02, -7.76], [-11.204, 1.518, -7.907], [-4.508, 0.032, -7.81], [-6.702, 1.468, -7.87], [-13.34, -0.029, -7.812], [-2.235, 1.405, -7.761], [-8.936, 4.912, -5.585], [-11.169, 3.188, -5.585], [-4.468, 4.912, -5.585], [-6.702, 3.188, -5.585], [-13.403, 4.912, -5.585], [-2.234, 3.188, -5.585], [-8.936, 0.0, -3.351], [-11.169, 1.464, -3.351], [-4.468, 0.0, -3.351], [-6.702, 1.464, -3.351], [-13.403, 0.0, -3.351], [-2.234, 1.464, -3.351], [-8.936, 4.912, -1.117], [-11.169, 3.188, -1.117], [-4.468, 4.912, -1.117], [-6.702, 3.188, -1.117], [-13.403, 4.912, -1.117], [-2.234, 3.188, -1.117], [-8.936, 0.0, 1.117], [-11.169, 1.464, 1.117], [-4.468, 0.0, 1.117], [-6.702, 1.464, 1.117], [-13.403, 0.0, 1.117], [-2.234, 1.464, 1.117], [-8.936, 4.912, 3.351], [-11.169, 3.188, 3.351], [-4.468, 4.912, 3.351], [-6.702, 3.188, 3.351], [-13.403, 4.912, 3.351], [-2.234, 3.188, 3.351], [-8.936, 0.0, 5.585], [-11.169, 1.464, 5.585], [-4.468, 0.0, 5.585], [-6.702, 1.464, 5.585], [-13.403, 0.0, 5.585], [-2.234, 1.464, 5.585], [-9.022, 4.847, 7.782], [-11.212, 2.992, 7.956], [-4.424, 4.969, 7.797], [-6.69, 3.309, 7.705], [-13.369, 4.873, 7.781], [-2.199, 3.142, 7.876], [-4.337, 0.259, 9.925], [-0.206, -0.085, 10.046], [-6.859, 1.449, 10.032], [-11.248, 1.294, 10.25], [-9.117, 5.972, 10.235], [-2.181, 1.696, 10.28], [-7.487, 4.017, 11.403], [-1.102, 4.482, 11.818], [-4.576, 4.704, 11.733], [-10.39, 3.712, 11.741], [-6.524, 0.345, 12.687], [-8.982, 1.576, 13.536], [-3.824, 4.846, 14.274], [-4.445, 1.562, 14.328], [-0.563, 1.497, 14.447], [-0.924, 4.784, 14.517], [-11.198, 4.709, 14.436], [-7.207, 4.709, 14.605], [-9.169, 6.354, 16.021], [-9.186, 3.146, 16.088], [-2.526, 3.136, 16.124], [-2.503, 6.384, 16.228], [-12.541, 6.308, 16.493], [-12.557, 3.1, 16.464], [-5.713, 6.34, 16.505], [-5.725, 3.108, 16.51], [-10.652, 1.533, 17.82], [-7.621, 1.54, 17.737], [-1.012, 4.704, 17.799], [-3.98, 4.717, 18.168], [-10.666, 4.756, 18.238], [-7.63, 4.743, 18.186], [-3.921, 1.581, 18.233], [-0.826, 1.552, 18.3], [-5.827, 3.131, 19.764], [-2.335, 3.189, 19.941], [-12.48, 3.18, 19.776], [-9.067, 3.076, 19.844], [-5.81, 6.355, 19.756], [-2.346, 6.291, 19.927], [-12.494, 6.303, 19.792], [-9.06, 6.407, 19.854], [-7.386, 4.736, 21.548], [-4.206, 4.739, 21.504], [-0.608, 4.735, 21.737], [-10.686, 4.738, 21.512], [-7.311, 1.553, 21.798], [-4.155, 1.555, 21.432], [-0.646, 1.542, 21.737], [-10.883, 1.553, 21.382], [-5.682, 3.174, 23.45], [-2.513, 3.143, 23.333], [-12.272, 3.128, 23.34], [-9.032, 3.171, 23.39], [-5.694, 6.303, 23.45], [-2.512, 6.31, 23.314], [-12.278, 6.331, 23.35], [-9.052, 6.312, 23.389], [-7.273, 4.749, 25.343], [-4.279, 4.795, 25.54], [-0.684, 4.725, 24.784], [-10.67, 4.7, 25.264], [-7.389, 1.558, 25.131], [-4.181, 1.513, 25.291], [-0.78, 1.555, 24.874], [-10.567, 1.556, 25.238], [-5.74, 3.115, 27.178], [-2.37, 3.169, 26.767], [-12.54, 3.102, 26.726], [-8.994, 3.173, 27.052], [-5.717, 6.384, 27.364], [-2.291, 6.316, 26.676], [-12.489, 6.306, 26.684], [-9.024, 6.298, 26.946]]}}, {"contact_face": "(110)", "contact_strains_percent": [-5.8, -6.7], "area_angstrom2": 85.5, "formula": "Au36Cd15Sc37Te40Zn17", "electron_barrier_eV": 0.53, "hole_barrier_eV": 0.95, "interface_energy_J_per_m2": -0.39, "rough_electron_barriers_at_the_semiconductors_upper_and_lower_faces_from_the_field_in_its_middle_eV": [0.32, 0.73], "k_mesh": [4, 2, 1], "largest_force_eV_per_angstrom": 0.064, "relaxation_settled": true, "thickest_mixed_layer_angstrom": 1.5, "contact_atoms": 73, "contact_atoms_over_3.6_angstrom_from_the_semiconductors": 51, "structure_from_the_learned_potential": {"lattice_angstrom": [[4.468, 6.376, 0.0], [-8.936, 6.376, 0.0], [-2.438, -1.186, 44.267]], "species": ["Au", "Au", "Sc", "Sc", "Au", "Sc", "Sc", "Au", "Sc", "Sc", "Au", "Au", "Au", "Au", "Au", "Au", "Sc", "Au", "Au", "Sc", "Sc", "Sc", "Sc", "Te", "Sc", "Sc", "Te", "Te", "Te", "Te", "Zn", "Te", "Zn", "Te", "Cd", "Cd", "Te", "Te", "Cd", "Zn", "Te", "Zn", "Te", "Zn", "Te", "Te", "Cd", "Te", "Cd", "Te", "Cd", "Zn", "Te", "Zn", "Te", "Zn", "Te", "Te", "Cd", "Te", "Cd", "Te", "Cd", "Zn", "Te", "Zn", "Te", "Zn", "Te", "Te", "Cd", "Te", "Cd", "Te", "Cd", "Zn", "Te", "Zn", "Te", "Zn", "Te", "Te", "Cd", "Te", "Cd", "Te", "Cd", "Zn", "Zn", "Zn", "Te", "Te", "Te", "Te", "Te", "Te", "Sc", "Sc", "Te", "Sc", "Au", "Sc", "Sc", "Au", "Sc", "Au", "Au", "Au", "Au", "Sc", "Au", "Sc", "Sc", "Sc", "Sc", "Sc", "Au", "Au", "Au", "Au", "Au", "Sc", "Au", "Sc", "Au", "Sc", "Au", "Sc", "Au", "Sc", "Au", "Sc", "Au", "Sc", "Au", "Sc", "Au", "Sc", "Au", "Sc", "Au", "Sc", "Au", "Sc", "Au"], "cartesian_positions_angstrom": [[-0.264, 8.414, -19.703], [-6.46, 6.251, -19.373], [-4.257, 4.686, -19.177], [1.859, 6.612, -18.927], [-1.932, 3.091, -19.471], [-2.679, 9.62, -19.021], [0.304, 1.448, -18.992], [0.769, 4.161, -19.482], [-1.416, 6.092, -18.882], [-5.785, 9.209, -18.75], [-4.565, 11.634, -18.15], [-3.982, 7.149, -17.95], [-0.785, 9.265, -16.943], [0.482, 6.675, -16.576], [-2.903, 4.779, -16.829], [-1.164, 1.187, -16.576], [-0.311, 3.855, -16.81], [-3.766, 9.509, -16.436], [-7.021, 8.376, -16.291], [-6.563, 5.51, -16.487], [2.676, 4.872, -15.899], [-2.164, 7.144, -15.608], [-3.074, 2.627, -15.103], [-4.47, 5.286, -14.345], [-5.012, 8.213, -14.261], [0.178, 1.352, -14.112], [-4.082, 11.116, -14.028], [0.163, 4.378, -14.042], [-2.263, 7.916, -12.55], [2.092, 7.905, -12.512], [-0.064, 6.316, -12.184], [-6.701, 7.862, -12.044], [-4.43, 6.418, -11.869], [-4.465, 11.48, -10.179], [-2.186, 3.093, -10.115], [-2.393, 9.653, -10.106], [-0.034, 4.917, -9.975], [-4.45, 4.799, -9.898], [-6.576, 9.754, -9.868], [-4.469, 6.416, -7.752], [-2.252, 7.882, -7.888], [-8.92, 6.296, -7.85], [-6.711, 7.842, -7.807], [-0.022, 6.423, -7.768], [2.249, 7.822, -7.839], [-4.468, 4.912, -5.585], [-2.234, 9.564, -5.585], [-4.468, 11.288, -5.585], [2.234, 3.188, -5.585], [0.0, 4.912, -5.585], [-2.234, 3.188, -5.585], [-4.468, 6.376, -3.351], [-2.234, 7.841, -3.351], [-8.936, 6.376, -3.351], [-6.702, 7.841, -3.351], [0.0, 6.376, -3.351], [2.234, 7.841, -3.351], [-4.468, 4.912, -1.117], [-2.234, 9.564, -1.117], [-4.468, 11.288, -1.117], [2.234, 3.188, -1.117], [0.0, 4.912, -1.117], [-2.234, 3.188, -1.117], [-4.468, 6.376, 1.117], [-2.234, 7.841, 1.117], [-8.936, 6.376, 1.117], [-6.702, 7.841, 1.117], [0.0, 6.376, 1.117], [2.234, 7.841, 1.117], [-4.468, 4.912, 3.351], [-2.234, 9.564, 3.351], [-4.468, 11.288, 3.351], [2.234, 3.188, 3.351], [0.0, 4.912, 3.351], [-2.234, 3.188, 3.351], [-4.468, 6.376, 5.585], [-2.234, 7.841, 5.585], [-8.936, 6.376, 5.585], [-6.702, 7.841, 5.585], [0.0, 6.376, 5.585], [2.234, 7.841, 5.585], [-4.471, 4.948, 7.823], [-2.205, 9.57, 7.801], [-4.48, 11.262, 7.834], [2.296, 3.059, 7.908], [0.022, 4.741, 7.665], [-2.313, 3.152, 7.83], [-0.015, 6.403, 9.605], [-0.069, -0.001, 10.002], [-4.362, 6.348, 10.07], [2.17, 7.881, 10.152], [-2.147, 7.903, 10.081], [-6.712, 7.776, 10.27], [-0.204, 4.967, 11.949], [-4.408, 4.558, 12.072], [-4.874, 11.284, 12.28], [0.078, 7.979, 12.203], [1.88, 3.131, 12.558], [-2.443, 7.946, 13.734], [-2.269, 4.921, 14.064], [-0.431, 2.726, 14.192], [3.09, 6.484, 14.648], [-4.472, 9.717, 14.78], [-6.824, 8.492, 15.071], [-1.017, 10.198, 14.827], [-3.124, 2.373, 14.639], [-4.713, 6.462, 14.508], [0.251, 6.137, 15.039], [-7.528, 5.806, 14.793], [1.679, 4.291, 16.76], [-3.544, 4.537, 17.412], [-2.836, 7.325, 16.722], [0.255, 8.125, 17.098], [-1.212, 2.968, 16.853], [-5.779, 6.283, 16.987], [-4.203, 11.564, 17.263], [-5.033, 8.943, 17.57], [-1.951, 9.903, 17.487], [-7.924, 7.877, 17.729], [2.588, 6.785, 17.604], [-0.791, 5.59, 17.605], [-3.593, 9.484, 20.009], [-7.088, 5.692, 19.544], [0.839, 6.255, 20.016], [-2.663, 2.47, 19.412], [-6.508, 8.351, 20.162], [-5.932, 10.977, 19.491], [-4.966, 3.987, 19.958], [-4.258, 6.759, 19.315], [-2.099, 5.114, 20.052], [-1.47, 7.772, 19.365], [-0.51, 0.808, 20.149], [0.182, 3.573, 19.419], [-1.42, 7.842, 22.184], [-0.544, 10.466, 22.89], [3.0, 4.637, 22.412], [3.925, 7.252, 23.005], [-4.366, 6.678, 22.162], [-3.804, 9.332, 22.819], [1.614, 8.753, 22.294], [-2.153, 5.069, 22.863], [0.066, 3.504, 22.253], [0.719, 6.127, 22.908], [-2.844, 11.957, 22.42], [-6.683, 8.272, 22.989]]}, "structure_relaxed_in_r2scan": {"lattice_angstrom": [[4.468, 6.376, 0.0], [-8.936, 6.376, 0.0], [-2.448, -1.187, 44.261]], "species": ["Au", "Au", "Sc", "Sc", "Au", "Sc", "Sc", "Au", "Sc", "Sc", "Au", "Au", "Au", "Au", "Au", "Au", "Sc", "Au", "Au", "Sc", "Sc", "Sc", "Sc", "Te", "Sc", "Sc", "Te", "Te", "Te", "Te", "Zn", "Te", "Zn", "Te", "Cd", "Cd", "Te", "Te", "Cd", "Zn", "Te", "Zn", "Te", "Zn", "Te", "Te", "Cd", "Te", "Cd", "Te", "Cd", "Zn", "Te", "Zn", "Te", "Zn", "Te", "Te", "Cd", "Te", "Cd", "Te", "Cd", "Zn", "Te", "Zn", "Te", "Zn", "Te", "Te", "Cd", "Te", "Cd", "Te", "Cd", "Zn", "Te", "Zn", "Te", "Zn", "Te", "Te", "Cd", "Te", "Cd", "Te", "Cd", "Zn", "Zn", "Zn", "Te", "Te", "Te", "Te", "Te", "Te", "Sc", "Sc", "Te", "Sc", "Au", "Sc", "Sc", "Au", "Sc", "Au", "Au", "Au", "Au", "Sc", "Au", "Sc", "Sc", "Sc", "Sc", "Sc", "Au", "Au", "Au", "Au", "Au", "Sc", "Au", "Sc", "Au", "Sc", "Au", "Sc", "Au", "Sc", "Au", "Sc", "Au", "Sc", "Au", "Sc", "Au", "Sc", "Au", "Sc", "Au", "Sc", "Au", "Sc", "Au"], "cartesian_positions_angstrom": [[-0.265, 8.392, -19.707], [-6.462, 6.262, -19.363], [-4.267, 4.662, -19.133], [1.848, 6.614, -18.909], [-1.934, 3.089, -19.46], [-2.65, 9.641, -19.02], [0.311, 1.476, -18.944], [0.769, 4.166, -19.489], [-1.395, 6.052, -18.904], [-5.781, 9.176, -18.777], [-4.567, 11.631, -18.187], [-3.962, 7.143, -17.951], [-0.776, 9.224, -16.941], [0.471, 6.675, -16.539], [-2.866, 4.804, -16.82], [-1.202, 1.215, -16.588], [-0.284, 3.862, -16.799], [-3.828, 9.486, -16.461], [-6.967, 8.319, -16.26], [-6.56, 5.46, -16.463], [2.661, 4.854, -15.982], [-2.165, 7.174, -15.615], [-3.075, 2.668, -15.135], [-4.458, 5.337, -14.346], [-5.007, 8.221, -14.236], [0.193, 1.338, -14.172], [-4.098, 11.109, -14.072], [0.176, 4.347, -14.048], [-2.271, 7.907, -12.51], [2.078, 7.917, -12.54], [-0.053, 6.318, -12.211], [-6.718, 7.871, -12.036], [-4.446, 6.413, -11.863], [-4.471, 11.478, -10.162], [-2.195, 3.086, -10.151], [-2.388, 9.665, -10.119], [-0.044, 4.919, -9.978], [-4.451, 4.799, -9.88], [-6.591, 9.762, -9.885], [-4.472, 6.427, -7.763], [-2.253, 7.892, -7.877], [-8.923, 6.296, -7.857], [-6.716, 7.85, -7.8], [-0.025, 6.426, -7.786], [2.247, 7.83, -7.835], [-4.468, 4.912, -5.585], [-2.234, 9.564, -5.585], [-4.468, 11.288, -5.585], [2.234, 3.188, -5.585], [0.0, 4.912, -5.585], [-2.234, 3.188, -5.585], [-4.468, 6.376, -3.351], [-2.234, 7.841, -3.351], [-8.936, 6.376, -3.351], [-6.702, 7.841, -3.351], [0.0, 6.376, -3.351], [2.234, 7.841, -3.351], [-4.468, 4.912, -1.117], [-2.234, 9.564, -1.117], [-4.468, 11.288, -1.117], [2.234, 3.188, -1.117], [0.0, 4.912, -1.117], [-2.234, 3.188, -1.117], [-4.468, 6.376, 1.117], [-2.234, 7.841, 1.117], [-8.936, 6.376, 1.117], [-6.702, 7.841, 1.117], [0.0, 6.376, 1.117], [2.234, 7.841, 1.117], [-4.468, 4.912, 3.351], [-2.234, 9.564, 3.351], [-4.468, 11.288, 3.351], [2.234, 3.188, 3.351], [0.0, 4.912, 3.351], [-2.234, 3.188, 3.351], [-4.468, 6.376, 5.585], [-2.234, 7.841, 5.585], [-8.936, 6.376, 5.585], [-6.702, 7.841, 5.585], [0.0, 6.376, 5.585], [2.234, 7.841, 5.585], [-4.48, 4.954, 7.811], [-2.219, 9.574, 7.824], [-4.493, 11.261, 7.817], [2.28, 3.054, 7.935], [0.016, 4.749, 7.645], [-2.318, 3.163, 7.85], [-0.038, 6.413, 9.594], [-0.094, -0.015, 10.012], [-4.365, 6.35, 10.086], [2.163, 7.872, 10.13], [-2.17, 7.911, 10.085], [-6.729, 7.769, 10.26], [-0.234, 4.964, 11.9], [-4.4, 4.528, 12.049], [-4.871, 11.281, 12.29], [0.11, 7.957, 12.279], [1.855, 3.165, 12.562], [-2.392, 7.933, 13.8], [-2.263, 4.927, 14.072], [-0.392, 2.796, 14.283], [3.114, 6.5, 14.673], [-4.436, 9.716, 14.787], [-6.772, 8.499, 15.056], [-0.98, 10.249, 14.796], [-3.1, 2.386, 14.612], [-4.7, 6.473, 14.506], [0.335, 6.071, 14.98], [-7.541, 5.822, 14.79], [1.696, 4.256, 16.772], [-3.56, 4.543, 17.414], [-2.842, 7.312, 16.796], [0.261, 8.105, 17.02], [-1.241, 2.966, 16.921], [-5.802, 6.296, 16.982], [-4.205, 11.558, 17.254], [-5.03, 8.932, 17.582], [-1.934, 9.902, 17.478], [-7.932, 7.888, 17.717], [2.573, 6.766, 17.625], [-0.746, 5.589, 17.574], [-3.549, 9.462, 19.999], [-7.13, 5.702, 19.543], [0.864, 6.213, 20.022], [-2.741, 2.463, 19.416], [-6.503, 8.362, 20.119], [-5.868, 10.985, 19.52], [-4.985, 4.02, 19.949], [-4.268, 6.751, 19.347], [-2.088, 5.112, 20.003], [-1.402, 7.77, 19.364], [-0.531, 0.851, 20.124], [0.176, 3.57, 19.453], [-1.408, 7.801, 22.175], [-0.62, 10.446, 22.888], [3.021, 4.624, 22.43], [3.872, 7.251, 22.983], [-4.378, 6.664, 22.209], [-3.75, 9.329, 22.808], [1.592, 8.779, 22.298], [-2.154, 5.068, 22.822], [0.066, 3.515, 22.311], [0.768, 6.13, 22.924], [-2.876, 11.978, 22.429], [-6.678, 8.267, 22.998]]}}, {"contact_face": "(110)", "contact_strains_percent": [-5.8, -6.7], "area_angstrom2": 57.0, "formula": "Au22Cd10Sc22Te27Zn12", "electron_barrier_eV": 0.41, "hole_barrier_eV": 1.07, "interface_energy_J_per_m2": -0.34, "rough_electron_barriers_at_the_semiconductors_upper_and_lower_faces_from_the_field_in_its_middle_eV": [0.68, 0.14], "k_mesh": [4, 4, 1], "largest_force_eV_per_angstrom": 0.043, "relaxation_settled": true, "thickest_mixed_layer_angstrom": 1.0, "contact_atoms": 44, "contact_atoms_over_3.6_angstrom_from_the_semiconductors": 30, "structure_from_the_learned_potential": {"lattice_angstrom": [[4.468, 6.376, 0.0], [-4.468, 6.376, 0.0], [2.315, 2.056, 42.336]], "species": ["Sc", "Sc", "Sc", "Sc", "Au", "Au", "Au", "Au", "Au", "Au", "Au", "Au", "Sc", "Sc", "Sc", "Sc", "Te", "Te", "Te", "Te", "Zn", "Zn", "Cd", "Cd", "Te", "Te", "Zn", "Te", "Zn", "Te", "Te", "Cd", "Te", "Cd", "Zn", "Te", "Zn", "Te", "Te", "Cd", "Te", "Cd", "Zn", "Te", "Zn", "Te", "Te", "Cd", "Te", "Cd", "Zn", "Te", "Zn", "Te", "Te", "Cd", "Te", "Cd", "Zn", "Zn", "Te", "Te", "Te", "Te", "Sc", "Sc", "Au", "Te", "Au", "Sc", "Sc", "Sc", "Au", "Au", "Sc", "Au", "Au", "Au", "Au", "Au", "Au", "Sc", "Sc", "Sc", "Sc", "Au", "Au", "Au", "Au", "Sc", "Sc", "Sc", "Sc"], "cartesian_positions_angstrom": [[0.022, 6.286, -18.554], [-0.022, 12.666, -18.543], [-0.339, 9.443, -18.899], [0.342, 3.069, -18.896], [-2.236, 4.464, -18.275], [2.235, 4.829, -17.943], [2.231, 7.972, -18.01], [-2.232, 7.675, -17.844], [0.081, 10.851, -16.458], [-0.08, 4.485, -16.458], [0.036, 7.776, -16.171], [-0.037, 1.407, -16.173], [2.233, 6.13, -15.283], [-2.236, 6.146, -15.323], [-2.234, 9.309, -15.308], [2.234, 9.295, -15.229], [0.011, 4.377, -13.726], [-0.019, 10.755, -13.726], [-2.234, 7.81, -12.578], [2.234, 7.813, -12.537], [-0.002, 6.466, -12.057], [0.006, 0.09, -12.056], [2.233, 9.544, -10.158], [-2.235, 9.536, -10.178], [0.001, 4.899, -9.948], [-0.003, 11.275, -9.946], [-4.469, 6.405, -7.742], [-2.236, 7.866, -7.892], [-0.001, 6.404, -7.743], [2.23, 7.864, -7.885], [0.0, 11.288, -5.585], [2.234, 3.188, -5.585], [0.0, 4.912, -5.585], [2.234, 9.564, -5.585], [-4.468, 6.376, -3.351], [-2.234, 7.841, -3.351], [0.0, 6.376, -3.351], [2.234, 7.841, -3.351], [0.0, 11.288, -1.117], [2.234, 3.188, -1.117], [0.0, 4.912, -1.117], [2.234, 9.564, -1.117], [-4.468, 6.376, 1.117], [-2.234, 7.841, 1.117], [0.0, 6.376, 1.117], [2.234, 7.841, 1.117], [0.0, 11.288, 3.351], [2.234, 3.188, 3.351], [0.0, 4.912, 3.351], [2.234, 9.564, 3.351], [-4.468, 6.376, 5.585], [-2.234, 7.841, 5.585], [0.0, 6.376, 5.585], [2.234, 7.841, 5.585], [-0.034, 11.243, 7.767], [2.252, 3.057, 7.932], [0.039, 4.835, 7.735], [2.222, 9.551, 7.834], [0.07, 6.37, 9.852], [-0.047, -0.01, 9.932], [2.24, 7.909, 10.163], [-2.207, 7.716, 10.22], [-0.159, 10.919, 11.903], [0.308, 4.492, 11.796], [2.254, 9.602, 12.659], [-2.092, 9.019, 12.91], [0.405, 7.457, 13.0], [-0.235, 1.452, 13.677], [-2.086, 6.09, 13.612], [-0.066, 11.598, 14.826], [0.268, 5.087, 14.7], [0.241, 8.327, 15.564], [2.387, 3.545, 15.713], [-2.162, 3.889, 15.597], [0.014, 2.277, 16.42], [2.29, 6.603, 16.233], [-2.093, 6.901, 16.274], [0.088, 6.483, 19.22], [0.107, 10.209, 17.609], [0.063, 0.263, 18.535], [0.061, 3.106, 19.186], [-1.842, 8.285, 18.618], [2.023, 4.879, 18.232], [2.003, 8.28, 18.605], [-1.862, 4.944, 18.173], [-2.235, 6.218, 20.759], [2.271, 3.124, 21.181], [2.4, 6.233, 20.782], [-2.112, 3.098, 21.186], [0.095, 1.306, 21.458], [0.077, 4.741, 21.56], [0.072, 7.898, 21.63], [0.09, 10.833, 20.406]]}, "structure_relaxed_in_r2scan": {"lattice_angstrom": [[4.468, 6.376, 0.0], [-4.468, 6.376, 0.0], [2.328, 1.985, 42.312]], "species": ["Sc", "Sc", "Sc", "Sc", "Au", "Au", "Au", "Au", "Au", "Au", "Au", "Au", "Sc", "Sc", "Sc", "Sc", "Te", "Te", "Te", "Te", "Zn", "Zn", "Cd", "Cd", "Te", "Te", "Zn", "Te", "Zn", "Te", "Te", "Cd", "Te", "Cd", "Zn", "Te", "Zn", "Te", "Te", "Cd", "Te", "Cd", "Zn", "Te", "Zn", "Te", "Te", "Cd", "Te", "Cd", "Zn", "Te", "Zn", "Te", "Te", "Cd", "Te", "Cd", "Zn", "Zn", "Te", "Te", "Te", "Te", "Sc", "Sc", "Au", "Te", "Au", "Sc", "Sc", "Sc", "Au", "Au", "Sc", "Au", "Au", "Au", "Au", "Au", "Au", "Sc", "Sc", "Sc", "Sc", "Au", "Au", "Au", "Au", "Sc", "Sc", "Sc", "Sc"], "cartesian_positions_angstrom": [[0.002, 6.278, -18.532], [-0.012, 12.662, -18.526], [-0.322, 9.453, -18.904], [0.317, 3.075, -18.905], [-2.239, 4.49, -18.246], [2.231, 4.804, -17.928], [2.229, 7.974, -18.074], [-2.237, 7.704, -17.826], [0.085, 10.825, -16.434], [-0.092, 4.452, -16.434], [0.065, 7.788, -16.16], [-0.071, 1.417, -16.159], [2.23, 6.135, -15.315], [-2.238, 6.149, -15.418], [-2.233, 9.293, -15.317], [2.227, 9.286, -15.205], [0.034, 4.375, -13.705], [-0.04, 10.755, -13.704], [-2.236, 7.827, -12.555], [2.231, 7.841, -12.494], [-0.005, 6.472, -12.085], [-0.0, 0.098, -12.083], [2.232, 9.556, -10.155], [-2.236, 9.537, -10.191], [0.002, 4.904, -9.945], [-0.006, 11.281, -9.944], [-4.468, 6.401, -7.759], [-2.234, 7.869, -7.874], [-0.001, 6.4, -7.76], [2.233, 7.867, -7.862], [0.0, 11.288, -5.585], [2.234, 3.188, -5.585], [0.0, 4.912, -5.585], [2.234, 9.564, -5.585], [-4.468, 6.376, -3.351], [-2.234, 7.841, -3.351], [0.0, 6.376, -3.351], [2.234, 7.841, -3.351], [0.0, 11.288, -1.117], [2.234, 3.188, -1.117], [0.0, 4.912, -1.117], [2.234, 9.564, -1.117], [-4.468, 6.376, 1.117], [-2.234, 7.841, 1.117], [0.0, 6.376, 1.117], [2.234, 7.841, 1.117], [0.0, 11.288, 3.351], [2.234, 3.188, 3.351], [0.0, 4.912, 3.351], [2.234, 9.564, 3.351], [-4.468, 6.376, 5.585], [-2.234, 7.841, 5.585], [0.0, 6.376, 5.585], [2.234, 7.841, 5.585], [-0.032, 11.237, 7.742], [2.241, 3.06, 7.953], [0.04, 4.854, 7.731], [2.232, 9.555, 7.854], [0.068, 6.374, 9.892], [-0.042, -0.04, 9.941], [2.254, 7.902, 10.144], [-2.225, 7.712, 10.212], [-0.186, 10.848, 11.889], [0.303, 4.501, 11.831], [2.253, 9.597, 12.671], [-2.145, 8.973, 12.977], [0.359, 7.492, 13.043], [-0.297, 1.362, 13.631], [-2.074, 6.064, 13.602], [-0.054, 11.539, 14.802], [0.281, 5.108, 14.734], [0.233, 8.311, 15.612], [2.385, 3.548, 15.715], [-2.144, 3.854, 15.62], [0.012, 2.26, 16.345], [2.34, 6.576, 16.231], [-2.129, 6.91, 16.251], [0.096, 6.535, 19.21], [0.116, 10.236, 17.621], [0.065, 0.28, 18.54], [0.07, 3.121, 19.17], [-1.869, 8.292, 18.557], [2.042, 4.921, 18.26], [2.04, 8.292, 18.545], [-1.855, 4.98, 18.176], [-2.242, 6.291, 20.76], [2.288, 3.145, 21.151], [2.424, 6.295, 20.782], [-2.116, 3.109, 21.174], [0.097, 1.359, 21.504], [0.085, 4.782, 21.526], [0.078, 7.922, 21.629], [0.108, 10.894, 20.43]]}}], "notes_on_the_results": {"notes": ["in cells 1, 2 and 3 the two interfaces together are rich in the semiconductor's anions, as the search could choose among a face's endings and add atoms; a real contact with fewer to draw on could have another barrier", "at electron barriers under 0.16 eV the Fermi level is inside r²SCAN's own conduction band, whose electrons may hold the barrier up", "in 2 of its 3 cells the two crystals have mixed, so the interface isn't abrupt: the barrier there is that of the mixed layer found, and not of the contact's own crystal and face, and the interface energy includes the heat of that reaction, as far as this thin cell and short search let it go", "the search could add or remove atoms at the chemical potentials given, as if from a reservoir, and the interface energy includes what that gained; had the two crystals been their only source, with pure elements left over or the alloy's proportions shifted, the same cells would give 0.37 J/m², or less if those elements reacted in turn"]}, "run_times": ["structure search with the learned potential PET-MAD, 3 runs (93 to 149 atoms): 456 to 638 s each on 16 vCPUs (AMD EPYC, Intel Xeon).", "r²SCAN relaxation in our DFT code, 3 runs (93 to 149 atoms): 150 to 416 s each on 16 vCPUs (AMD EPYC, Intel Xeon).", "r²SCAN single point in our DFT code (149 atoms): 909 s on 60 vCPUs (Intel Xeon).", "r²SCAN single point in our DFT code (145 atoms): 264 s on 60 vCPUs (Intel Xeon).", "r²SCAN single point in our DFT code (93 atoms): 200 s on 16 vCPUs (AMD EPYC)."]}